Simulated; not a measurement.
{"formula": "Pd4S", "space_group": "P-42_1c", "property": "shifts of the vibrations at Γ with pressure", "method": {"name": "harmonic modes at Γ, from force constants by perturbation theory in r²SCAN, in cells with 2% less and more volume, with the shape and atoms relaxed", "program": "The DFT code, with our own scripts for the modes and their slopes", "known_error": "In our only test on a metal, Sb, the slope was nearly twice the measured one, while in 14 insulators without moments, half of 62 measured slopes, all under 10 cm⁻¹ per GPa, were met within 0.4."}, "notes": ["A Grüneisen parameter is −d ln ν/d ln V, and a slope is that times the frequency over the bulk modulus, both at zero pressure and 0 K.", "In our tests, two codes' Grüneisen parameters differed by up to 0.15 for lines above 170 cm⁻¹, and mostly by up to 0.4 for those from 90 to 150, and none under 90 was compared. For a line near 90 cm⁻¹ that pressure softens fast, they were −5.9 and −4.4.", "The k-points can move a metal's low modes far: in our tests a denser mesh raised one by half in one metal, and made a large imaginary one real in another."], "caution": "Some of these results are doubtful; see the notes after them.", "values": {"highest_mode_slope_cm-1_per_GPa": 3.0, "highest_mode_gruneisen_parameter": 1.5, "least_gruneisen_parameter_of_modes_from_50_cm-1": 1.5, "modes": [{"frequency_cm-1": 57, "symmetry": "E", "allowed_in": "Raman and infrared", "gruneisen_parameter": 4.5, "slope_cm-1_per_GPa": 1.6, "kinetic_energy_and_motion": "Pd 98%"}, {"frequency_cm-1": 67, "symmetry": "B1", "allowed_in": "Raman", "gruneisen_parameter": 6.3, "slope_cm-1_per_GPa": 2.7, "kinetic_energy_and_motion": "Pd 96%"}, {"frequency_cm-1": 93, "symmetry": "A1", "allowed_in": "Raman", "gruneisen_parameter": 2.7, "slope_cm-1_per_GPa": 1.6, "kinetic_energy_and_motion": "Pd 100%"}, {"frequency_cm-1": 98, "symmetry": "E", "allowed_in": "Raman and infrared", "gruneisen_parameter": 2.9, "slope_cm-1_per_GPa": 1.8, "kinetic_energy_and_motion": "Pd 99%"}, {"frequency_cm-1": 101, "symmetry": "A1", "allowed_in": "Raman", "gruneisen_parameter": 3.2, "slope_cm-1_per_GPa": 2.0, "kinetic_energy_and_motion": "Pd 100%"}, {"frequency_cm-1": 116, "symmetry": "E", "allowed_in": "Raman and infrared", "gruneisen_parameter": 1.9, "slope_cm-1_per_GPa": 1.4, "kinetic_energy_and_motion": "Pd 97%"}, {"frequency_cm-1": 124, "symmetry": "B1", "allowed_in": "Raman", "gruneisen_parameter": 3.1, "slope_cm-1_per_GPa": 2.4, "kinetic_energy_and_motion": "Pd 99%"}, {"frequency_cm-1": 126, "symmetry": "B2", "allowed_in": "Raman and infrared", "gruneisen_parameter": 2.6, "slope_cm-1_per_GPa": 2.1, "kinetic_energy_and_motion": "Pd 77%, S 23%"}, {"frequency_cm-1": 127, "symmetry": "A1", "allowed_in": "Raman", "gruneisen_parameter": 3.5, "slope_cm-1_per_GPa": 2.8, "kinetic_energy_and_motion": "Pd 100%"}, {"frequency_cm-1": 137, "symmetry": "E", "allowed_in": "Raman and infrared", "gruneisen_parameter": 1.8, "slope_cm-1_per_GPa": 1.6, "kinetic_energy_and_motion": "Pd 86%"}, {"frequency_cm-1": 151, "symmetry": "A2", "allowed_in": "neither Raman nor infrared", "gruneisen_parameter": 2.9, "slope_cm-1_per_GPa": 2.8, "kinetic_energy_and_motion": "Pd 100%"}, {"frequency_cm-1": 164, "symmetry": "B1", "allowed_in": "Raman", "gruneisen_parameter": 2.3, "slope_cm-1_per_GPa": 2.4, "kinetic_energy_and_motion": "Pd 100%"}, {"frequency_cm-1": 165, "symmetry": "A2", "allowed_in": "neither Raman nor infrared", "gruneisen_parameter": 2.8, "slope_cm-1_per_GPa": 3.0, "kinetic_energy_and_motion": "Pd 100%"}, {"frequency_cm-1": 168, "symmetry": "E", "allowed_in": "Raman and infrared", "gruneisen_parameter": 2.8, "slope_cm-1_per_GPa": 3.0, "kinetic_energy_and_motion": "Pd 96%"}, {"frequency_cm-1": 176, "symmetry": "B2", "allowed_in": "Raman and infrared", "gruneisen_parameter": 3.3, "slope_cm-1_per_GPa": 3.7, "kinetic_energy_and_motion": "Pd 87%"}, {"frequency_cm-1": 179, "symmetry": "A2", "allowed_in": "neither Raman nor infrared", "gruneisen_parameter": 2.67, "slope_cm-1_per_GPa": 3.0, "kinetic_energy_and_motion": "Pd 100%"}, {"frequency_cm-1": 223, "symmetry": "B2", "allowed_in": "Raman and infrared", "gruneisen_parameter": 3.52, "slope_cm-1_per_GPa": 5.0, "kinetic_energy_and_motion": "S 57%, Pd 43%; stretches Pd–S"}, {"frequency_cm-1": 266, "symmetry": "E", "allowed_in": "Raman and infrared", "gruneisen_parameter": 1.95, "slope_cm-1_per_GPa": 3.3, "kinetic_energy_and_motion": "S 77%, Pd 23%; stretches Pd–S"}, {"frequency_cm-1": 271, "symmetry": "B1", "allowed_in": "Raman", "gruneisen_parameter": 2.41, "slope_cm-1_per_GPa": 4.2, "kinetic_energy_and_motion": "S 94%; stretches Pd–S"}, {"frequency_cm-1": 315, "symmetry": "E", "allowed_in": "Raman and infrared", "gruneisen_parameter": 1.5, "slope_cm-1_per_GPa": 3.0, "kinetic_energy_and_motion": "S 92%; stretches Pd–S"}], "bulk_modulus_GPa": 156, "percent_change_of_axes_for_1_percent_of_volume": {"a": 0.3, "c": 0.39}}, "structure": {"cell": {"a": 5.15, "c": 5.617}, "sites": [["Pd", "8e", 0.1488, 0.2676, 0.3421], ["S", "2a", 0, 0, 0]], "relaxed_in": "r²SCAN", "starting_structure": "a calculated one from the Materials Project"}, "ground_state": {"method": "r²SCAN", "program": "dft", "energy_above_hull_meV_per_atom": 0, "magnetic_order": "none"}, "notes_on_the_results": {"notes": ["If it's really a metal, free electrons largely hide the infrared lines.", "A separate calculation of its harmonic spectrum, by frozen waves, found no imaginary mode at its own wavevectors."]}, "run_times": {"this_property": ["r²SCAN relaxation in a fixed cell, 7 runs (10 atoms, 588 k-points): from 12 s (1 step) to 20 s (3 steps) on 16 vCPUs (AMD EPYC), summing to 1.8 min.", "r²SCAN DFPT Γ-point phonons with their ground state, 3 runs (10 atoms, 588 k-points): 13 to 14 min each on 16 vCPUs (AMD EPYC), summing to 41 min.", "Together these used 11 vCPU-hours."]}}